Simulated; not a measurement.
{"formula": "LiNbF6", "space_group": "R-3", "property": "infrared spectrum", "method": {"name": "r²SCAN, from the harmonic vibrations at Γ and the Born charges", "program": "dft", "known_error": "In our tests of r²SCAN on 200 measured infrared and Raman lines of 41 crystals, half of the frequencies were within 1.6% and nine in ten within 7%, soft ones worst, but no intensity was compared with a measurement."}, "notes": ["By symmetry, the optical modes are 3Ag + 3Eg, seen in Raman spectra alone; and 4Au + 4Eu, seen in infrared spectra alone.", "Only a few kinds of bond are examined in naming a mode's motion, so it may also stretch others.", "The lines are at their harmonic, transverse frequencies. Stability away from Γ wasn't calculated. Intensities are areas, averaged over directions and for a mole of the formula as it's written. A relative one has the largest as 100, and is null where symmetry forbids the line. Brackets give the direction of the field that is absorbed. Only the main shares of the kinetic energy are given.", "The remaining notes are on the crystal's structure and ground state.", "The gap of a halide in r²SCAN is typically 25 to 35% too narrow, by our tests."], "structure": {"cell": {"a": 5.203, "c": 13.611}, "sites": [["Li", "3a", 0, 0, 0], ["Nb", "3b", 0, 0, 0.5], ["F", "18f", 0.0091, 0.4027, 0.2475]], "relaxed_in": "r²SCAN", "starting_structure": "a calculated one from the Materials Project"}, "values": {"infrared_active_lines": 8, "strongest_line_cm-1": 597, "its_intensity_km_per_mol": 1070, "total_intensity_km_per_mol": 3080, "highest_polar_longitudinal_frequency_cm-1": 716, "lines": [{"frequency_cm-1": 79, "symmetry": "Eg", "relative_intensity": null, "raman_active": true, "kinetic_energy": "F 100%", "motion": "turns NbF₆ groups"}, {"frequency_cm-1": 122, "symmetry": "Ag", "relative_intensity": null, "raman_active": true, "kinetic_energy": "F 100%", "motion": "turns NbF₆ groups"}, {"frequency_cm-1": 143, "symmetry": "Eu (⊥ c)", "relative_intensity": 0, "raman_active": false, "kinetic_energy": "F 99%", "motion": "bends NbF₆ groups"}, {"frequency_cm-1": 162, "symmetry": "Au (∥ c)", "relative_intensity": 0, "raman_active": false, "kinetic_energy": "F 98%", "motion": "bends NbF₆ groups"}, {"frequency_cm-1": 216, "symmetry": "Au (∥ c)", "relative_intensity": 23, "raman_active": false, "kinetic_energy": "F 66%, Nb 25%", "motion": "bends NbF₆ groups"}, {"frequency_cm-1": 218, "symmetry": "Eu (⊥ c)", "relative_intensity": 41, "raman_active": false, "kinetic_energy": "F 63%, Nb 27%", "motion": "bends NbF₆ groups"}, {"frequency_cm-1": 282, "symmetry": "Eg", "relative_intensity": null, "raman_active": true, "kinetic_energy": "F 100%", "motion": "bends NbF₆ groups"}, {"frequency_cm-1": 283, "symmetry": "Ag", "relative_intensity": null, "raman_active": true, "kinetic_energy": "F 100%", "motion": "bends NbF₆ groups"}, {"frequency_cm-1": 319, "symmetry": "Eu (⊥ c)", "relative_intensity": 49, "raman_active": false, "kinetic_energy": "Li 84%"}, {"frequency_cm-1": 324, "symmetry": "Au (∥ c)", "relative_intensity": 28, "raman_active": false, "kinetic_energy": "Li 84%"}, {"frequency_cm-1": 554, "symmetry": "Eg", "relative_intensity": null, "raman_active": true, "kinetic_energy": "F 100%", "motion": "stretches Nb–F antisymmetrically"}, {"frequency_cm-1": 597, "symmetry": "Eu (⊥ c)", "relative_intensity": 100, "raman_active": false, "kinetic_energy": "F 72%, Nb 26%", "motion": "stretches Nb–F antisymmetrically"}, {"frequency_cm-1": 604, "symmetry": "Au (∥ c)", "relative_intensity": 47, "raman_active": false, "kinetic_energy": "F 70%, Nb 27%", "motion": "stretches Nb–F antisymmetrically"}, {"frequency_cm-1": 686, "symmetry": "Ag", "relative_intensity": null, "raman_active": true, "kinetic_energy": "F 100%", "motion": "stretches Nb–F symmetrically"}]}, "ground_state": {"method": "r²SCAN", "program": "dft", "energy_above_hull_meV_per_atom": 0, "magnetic_order": "none"}, "notes_on_the_results": {"notes": ["The Born charges, as means over directions and each element's atoms, are 1.33 for Li, 5.09 for Nb and −1.07 for F. A line's dipole needn't follow from the mean Born charges, since their principal values run from −2.05 to −0.57 for F."]}, "run_times": {"this_property": ["r²SCAN DFPT Γ-point phonons, permittivity and Born charges with their ground state (8 atoms, 98 k-points, further k-points of its own for the field's response): 11 s on 16 vCPUs (AMD EPYC)."]}}